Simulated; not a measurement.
{"formula": "Pr(NO3)3·6H2O", "space_group": "P-1", "property": "refractive index and optical absorption", "method": {"name": "r²SCAN+rVV10 by independent particles, moved to HSE06's gap, without excitons, local fields, phonons or spin–orbit coupling", "program": "our DFT code", "known_error": "In our tests on three crystals of molecules or rare-gas atoms the refractive index was 6 to 9% too high, partly because their relaxed cells are denser than the measured ones."}, "notes": ["Local fields, which are strong in a molecule or a molecular ion, would lower the index most along its bonds, and can halve the birefringence. The 4f electrons of Pr are held in the core, so every transition from or to them is missing, and the real crystal can absorb light below these onsets.", "The nitrate ion also absorbs light near 4.1 eV, by an excitation within the ion, which a band gap leaves out (in water at 303 nm: Holliman et al., 2017, Sci. Rep. 7, 11105).", "The onsets rest on HSE06's gap, which is too narrow in such crystals, and leave out excitons, which lower a real edge and so take back much of that error, or reverse it. In our two tests, that gap lay 0.3 and 0.4 eV above the measured edge of absorption.", "Coordinates of k are in the reciprocal axes of the conventional cell.", "The remaining notes are on the crystal's structure and ground state.", "Pr is calculated as trivalent, with its 4f electrons held in the core, so their moment and levels are left out. Its PAW file is pslibrary's, regenerated with an added f projector that was set by agreement with VASP.", "Pr's filled 4f level can really lie above the anions' bands, and narrow the gap greatly.", "The gap in r²SCAN+rVV10 is usually too narrow, unless a real 4f level lies inside it."], "structure": {"cell": {"a": 6.558, "b": 8.987, "c": 11.583, "alpha": 69.11, "beta": 88.39, "gamma": 70.72}, "sites": [["N", "2i", 0.0629, 0.1636, 0.0065], ["N", "2i", 0.0712, 0.1656, 0.6739], ["N", "2i", 0.1818, 0.2671, 0.3154], ["H", "2i", 0.2044, 0.5348, 0.991], ["H", "2i", 0.2199, 0.5331, 0.4828], ["H", "2i", 0.2455, 0.8413, 0.4378], ["H", "2i", 0.2756, 0.834, 0.88], ["H", "2i", 0.3, 0.7533, 0.2129], ["H", "2i", 0.3652, 0.8957, 0.1121], ["H", "2i", 0.3945, 0.3595, 0.0281], ["H", "2i", 0.3856, 0.6784, 0.6332], ["H", "2i", 0.4105, 0.3585, 0.5429], ["H", "2i", 0.3973, 0.663, 0.7742], ["H", "2i", 0.4285, 0.8932, 0.4745], ["H", "2i", 0.4582, 0.871, 0.7981], ["Pr", "2i", 0.1948, 0.4031, 0.7742], ["O", "2i", 0.0024, 0.0727, 0.098], ["O", "2i", 0.0275, 0.0736, 0.6295], ["O", "2i", 0.0664, 0.6935, 0.0634], ["O", "2i", 0.0754, 0.6991, 0.3235], ["O", "2i", 0.0932, 0.3382, 0.3895], ["O", "2i", 0.1024, 0.3379, 0.203], ["O", "2i", 0.2545, 0.1164, 0.979], ["O", "2i", 0.2589, 0.1334, 0.7193], ["O", "2i", 0.2857, 0.4481, 0.9596], ["O", "2i", 0.2979, 0.4492, 0.5614], ["O", "2i", 0.3406, 0.1356, 0.3505], ["O", "2i", 0.3914, 0.6015, 0.7197], ["O", "2i", 0.3891, 0.7952, 0.4842], ["O", "2i", 0.4195, 0.7803, 0.8588], ["O", "2i", 0.4219, 0.7809, 0.1734]], "relaxed_in": "r²SCAN+rVV10", "starting_structure": "a measured one from the Crystallography Open Database"}, "values": {"refractive_index_at_long_wavelengths": 1.57, "electronic_permittivity": 2.47, "refractive_index_at_589_nm": 1.59, "refractive_index_at_589_nm_by_polarisation": {"at 36° from b": 1.54, "at 7° from c": 1.57, "at 54° from a": 1.66}, "birefringence_at_long_wavelengths": 0.118, "birefringence_at_589_nm": 0.125, "abbe_number": 48, "onset_of_direct_absorption_at_1_per_μm_eV": 5.94, "onset_above_band_gap_eV": 0.58, "onset_of_direct_absorption_at_10_per_μm_eV": 6.5, "direct_absorption_at_589_nm_per_μm": 0, "efficiency_of_an_ideal_solar_cell_0.5_μm_thick_by_direct_absorption_percent": 0.0}, "measured": ["Measured: refractive index 1.558 (at 589 nm, greatest principal value).", "Measured: refractive index 1.498 (at 589 nm, middle principal value)."], "ground_state": {"method": "r²SCAN+rVV10", "program": "our DFT code", "energy_above_hull_meV_per_atom": 0, "magnetic_order_without_4f_moments": "none"}, "notes_on_the_results": {"notes": ["Every transition is moved up by 1.50 eV, which makes the least direct gap 5.36 eV, as in HSE06. That is also its band gap.", "The transition across r²SCAN+rVV10's least direct gap, at the zone-boundary point k = (0, 0.5, 0), is forbidden or nearly so: its Kane energy 2|p|²/m is under 0.01 eV. The first transition at that point whose mean Kane energy is 1 eV or more lies 1.54 eV higher.", "Direct absorption that is under 1 per μm, but can still matter in a thick piece, begins at the least direct gap of 5.36 eV.", "Some polarisation reaches 1 per μm at 5.76 eV, and at 6.13 eV all of them do, a spread of 0.36 eV. The first polarisation lies at 45° from a and the last at 27° from c, 44° apart. In between, the strongest absorption falls back to 1.1 per μm, at 5.90 eV.", "Up to 12 eV, the mean ε₂, smoothed by 0.1 eV, has peaks of 4.9 at 7.1 eV and 1.3 at 9.0 eV."]}, "run_times": {"this_property": ["Our DFT code, HSE06 single point with band energies (62 atoms, 12 k-points, bands at 6 k-points): 5.2 min on 32 vCPUs (AMD EPYC).", "Our DFT code, r²SCAN+rVV10 single point with independent-particle optics (62 atoms, 36 k-points, 18-point k-mesh for the optics, 285 bands, k·p interpolation between the k-points): 49 s on 16 vCPUs (AMD EPYC).", "Our DFT code, r²SCAN+rVV10 single point with independent-particle optics (62 atoms, 36 k-points, 1 k-point for the optics, 103 empty bands): 53 s on 16 vCPUs (AMD EPYC).", "Together these used 3.2 vCPU-hours."]}}